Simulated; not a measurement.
{"formula": "PdSe2", "space_group": "Pnnm", "property": "plasma frequency and Fermi velocity", "method": {"name": "r²SCAN", "program": "The DFT code and BoltzTraP2 26.3.1", "known_error": "In our tests on 28 metals, its plasma frequencies missed the measured ones by 13% in the median and were mostly too high, most of all in the magnets Fe and FeSn, at 1.7 and 2.6 times the measured."}, "notes": ["BoltzTraP2 interpolated the bands from 1824 irreducible k-points. The sums over the Fermi surface are at 300 K, without spin–orbit coupling. The plasma frequency is Drude's, unscreened. All electrons are taken to have one mean free path λ, which isn't calculated. Correlations that make electrons heavier are left out."], "caution": "The crystal's structure or ground state is in some doubt; see the notes after the results.", "structure": {"cell": {"a": 5.122, "b": 6.141, "c": 3.969}, "sites": [["Pd", "2a", 0, 0, 0], ["Se", "4g", 0.1899, 0.3861, 0]], "relaxed_in": "r²SCAN", "starting_structure": "a calculated one from the Open Quantum Materials Database"}, "values": {"plasma_frequency_eV": 4.41, "rms_fermi_velocity_1e5_m_per_s": 5.26, "resistivity_times_mean_free_path_1e-16_ohm_m2": 14.8, "lowest_plasma_frequency_eV": 4.08, "highest_plasma_frequency_eV": 4.62, "resistivity_times_mean_free_path_along_best_axis_1e-16_ohm_m2": 13.2, "resistivity_times_mean_free_path_along_worst_axis_1e-16_ohm_m2": 17.0}, "ground_state": {"method": "r²SCAN", "program": "dft", "energy_above_hull_meV_per_atom": 51, "magnetic_order": "none"}, "notes_on_the_results": {"notes": ["The plasma frequency is 4.62 eV along a, 4.51 along c and 4.08 along b, with a root mean square of 4.41. On their own k-mesh, these sums have 0.56 states per eV and atom at the Fermi level.", "The resistivity times λ is 13.2 × 10⁻¹⁶ Ω m² along a, 14.6 along c and 17.0 along b, with a harmonic mean of 14.8.", "The remaining notes are on the crystal's structure and ground state.", "The crystal lies 51 meV per atom above another structure of this formula, a measured one (COD 1539273) in space group Pbca."]}, "run_times": {"this_property": ["r²SCAN single point with band energies (6 atoms, 360 k-points, bands at 112 k-points): 15 s on 4 vCPUs (AMD EPYC).", "r²SCAN single point with band energies, 6 runs (6 atoms, 360 k-points): from 7 s (bands at 320 k-points) to 12 s (bands at 1,824 k-points) on 16 vCPUs, summing to 53 s.", "BoltzTraP2, band interpolation and Boltzmann transport, 4 runs (6 atoms, 4 bands): from 5 s (112 irreducible k-points) to 20 s (1,824 irreducible k-points) on 4 vCPUs (AMD EPYC), summing to 39 s.", "Together these used 18 vCPU-minutes."]}}